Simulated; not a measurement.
{"formula": "NiNb3S6", "space_group": "P6_322", "property": "pair of antisites", "of": {"defect": "Nb and Ni on each other's sites", "charge": 0}, "method": {"name": "r²SCAN supercell, relaxed in a fixed cell", "program": "dft", "known_error": "It wasn't checked against measurement; in our tests larger cells changed it by up to 0.52 eV, and may change it by more where the two atoms aren't neighbours or leave their sites."}, "notes": ["Two nearby atoms of unlike elements, from among Nb and Ni, were exchanged in an antiferromagnetic supercell of 80 atoms that repeats every 11.6 Å, and all atoms were relaxed in the fixed cell.", "An element's sites are numbered in the order in which the structure lists them.", "The remaining notes are on the crystal's structure and ground state.", "Without a U, r²SCAN can turn an insulating sulfide or selenide with moments into a metal, as r²SCAN did GaV₄S₈ in our tests, though most such metals had no gap in HSE06 either.", "r²SCAN can give a metal moments that are too large, or that the real one lacks, and can choose the wrong order."], "structure": {"cell": {"a": 5.801, "c": 11.974}, "sites": [["Ni", "2c", "1/3", "2/3", 0.25], ["Nb", "2a", 0, 0, 0], ["Nb", "4f", "1/3", "2/3", 0.5032], ["S", "12i", -0.0022, 0.3321, 0.6301]], "relaxed_in": "r²SCAN", "starting_structure": "a measured one from the Crystallography Open Database"}, "values": {"energy_to_exchange_two_nearby_atoms_eV": 2.17}, "ground_state": {"method": "r²SCAN", "program": "dft", "energy_above_hull_meV_per_atom": 0, "magnetic_order": "antiferromagnetic"}, "notes_on_the_results": {"notes": ["The cheapest pair is Nb1–Ni (4.49 Å), whose exchange takes 2.17 eV.", "The mean distance to the atoms that were nearest to each site goes from 2.48 to 2.50 Å with Ni on Nb1's site (6 S, which end at 2.29 to 3.06 Å) and from 2.40 to 2.44 Å with Nb on Ni's site (6 S, which end at 2.32 to 2.49 Å). Those atoms are each site's nearest before the swap, and needn't be so afterwards.", "The exchanged atoms' moments: Ni −0.8 μB, against −1.2 on its own site; Nb +0.5 μB, against +0.0 on its own site. Each is counted in a sphere whose size follows the atom's shortest bond, so part of a change can come from that. It has a net moment of 1.80 μB.", "A learned potential (PET-OMat) gave DFT its first guesses. It also pushed the atoms around this pair to look for other minima, and the lowest that it reached in that way led DFT to a higher form. Also relaxed: Nb2–Ni (3.03 Å), 0.03 eV higher; Nb1–Ni (4.49 Å) from a pushed guess, 0.15 eV higher. Part of that comparison is only on the relaxation's coarser k-points."]}, "run_times": {"this_property": ["The learned potential PET-OMat, relaxations of a supercell with an antisite pair (80 atoms, 2 defect positions): 64 s on 16 vCPUs (AMD EPYC).", "r²SCAN relaxation in a fixed cell, 6 runs (80 atoms, 3×3×3 k-mesh, spin-polarised): from 4.5 min (4 steps) to 8.7 min (5 steps) on 16 vCPUs (AMD EPYC), summing to 41 min.", "r²SCAN single point, 13 runs (spin-polarised): from 64 s (40 atoms, 54 k-points) to 7.2 min (80 atoms, 3×3×3 k-mesh) on 16 vCPUs (AMD EPYC), summing to 53 min.", "r²SCAN single point, 2 runs (80 atoms, 5×5×5 k-mesh, spin-polarised): 6.1 to 7.8 min each on 32 vCPUs (AMD EPYC).", "Together these used 33 vCPU-hours.", "Its runs, timed or not, include those on the perfect crystal."]}}